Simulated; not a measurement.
{"formula": "CaSiN2", "space_group": "Pbca", "property": "lattice thermal conductivity", "of": {"temperature_K": 600}, "method": {"name": "the phonons' Boltzmann equation with three-phonon, four-phonon and isotope scattering, and wave-like tunnelling between branches, on forces from r²SCAN", "program": "The DFT code, phono3py 4.13 and FourPhonon 1.3, with our own scripts for the force constants", "known_error": "In our test of r²SCAN near 300 K on 7 crystals with such strongly damped phonons, it was typically a factor of 1.4 from the measured value, and mostly too low."}, "notes": ["The conductivity is a mean over directions, for the perfect lattice as it is at 0 K, whether or not that survives to this temperature.", "The force constants were fitted to the forces in 36 randomly displaced supercells, with Born charges found by perturbation theory with r²SCAN.", "The strongest bonds set the cubic forces' share, which says little of a loosely held atom.", "The carriers' medians are weighted by the heat that each mode carries, and that of the free path needn't be the product of the other two. These medians follow whichever modes still carry the heat, so more scattering can raise them.", "Branches are counted from the lowest at each wavevector.", "The phonons' mesh has 63 wavevectors, and a listed mode's share of the heat is that of all its equivalent wavevectors together. The modes nearest Γ also stand for the longer waves that the mesh misses, so their shares, and those of the lowest frequencies, depend on the mesh. The four-phonon rates are sampled at random, so the lifetime and share of a mode that is scattered mostly that way can be far off.", "Tunnelling between branches is in the conductivity, and is left out of the shares of the heat and of the medians.", "An element's sites are numbered in the order in which the structure lists them.", "Wavevectors q are in the reciprocal axes of the conventional cell.", "The remaining notes are on the crystal's structure and ground state.", "A real form can lie above another if it is made at high pressure or temperature. DFT can also misrank two forms, as r²SCAN puts rutile above anatase, and hcp Co above bcc.", "The gap in r²SCAN is typically 20 to 30% too narrow, by our tests."], "caution": "Some of these results are doubtful; see the notes after them.", "values": {"conductivity_W_per_m_K": 2.3, "conductivity_by_axis_W_per_m_K": null, "isotopically_pure_conductivity_W_per_m_K": 2.3, "conductivity_in_100_nm_grains_W_per_m_K": 2.1, "frequency_below_which_heat_is_carried_in_100_nm_grains_cm-1": {"50%": 94, "90%": 579}, "percent_of_heat_by_the_lowest_three_branches_in_100_nm_grains": 40, "lattice_thermal_diffusivity_mm2_per_s": 0.77, "isochoric_heat_capacity_MJ_per_m3_K": 3.02, "heat_carriers": {"median_free_path_nm": 6.3, "median_speed_km_per_s": 3.6, "median_lifetime_ps": 1.5, "percent_of_heat_capacity_that_carries_half_the_heat": 0.24}, "frequency_below_which_heat_is_carried_cm-1": {"50%": 70, "90%": 535}, "percent_of_heat_by_frequency_cm-1": {"0 to 100": 60, "100 to 200": 11, "200 to 300": 6, "300 to 400": 6, "400 to 500": 5, "500 to 600": 6, "600 to 700": 3, "over 700": 3}, "percent_of_heat_by_branch": {"1": 20, "2": 28, "3": 1, "4": 6, "5": 2, "6": 1, "7 to 192": 42}, "modes_that_carry_the_most_heat": [{"branch": 1, "at": "q = (0, 0, 1/3)", "equivalent_wavevectors": 2, "frequency_cm-1": 46, "speed_km_per_s": 5.9, "lifetime_ps": 12, "percent_of_heat": 10.3}, {"branch": 2, "at": "q = (0, 0, 1/3)", "equivalent_wavevectors": 2, "frequency_cm-1": 46, "speed_km_per_s": 5.9, "lifetime_ps": 10, "percent_of_heat": 8.6}, {"branch": 2, "at": "q = (1/7, 0, 0)", "equivalent_wavevectors": 2, "frequency_cm-1": 57, "speed_km_per_s": 5.8, "lifetime_ps": 7.4, "percent_of_heat": 7.7}, {"branch": 2, "at": "q = (0, 1/3, 0)", "equivalent_wavevectors": 2, "frequency_cm-1": 65, "speed_km_per_s": 5.4, "lifetime_ps": 4.2, "percent_of_heat": 4.9}, {"branch": 4, "at": "q = (0, 0, 1/3)", "equivalent_wavevectors": 2, "frequency_cm-1": 71, "speed_km_per_s": 8.8, "lifetime_ps": 2.5, "percent_of_heat": 4.7}, {"branch": 1, "at": "q = (1/7, 0, 0)", "equivalent_wavevectors": 2, "frequency_cm-1": 36, "speed_km_per_s": 3.6, "lifetime_ps": 9.7, "percent_of_heat": 3.8}, {"branch": 1, "at": "q = (0, 1/3, 0)", "equivalent_wavevectors": 2, "frequency_cm-1": 41, "speed_km_per_s": 3.6, "lifetime_ps": 6.5, "percent_of_heat": 3.3}, {"branch": 2, "at": "q = (0, 1/3, 1/3)", "equivalent_wavevectors": 4, "frequency_cm-1": 65, "speed_km_per_s": 4.5, "lifetime_ps": 2.7, "percent_of_heat": 3.3}], "heat_capacity_weighted_anharmonic_linewidth_percent_of_frequency": 5.9, "cubic_forces_at_classical_thermal_displacements_percent_of_harmonic": 18, "four_phonon_percent_of_heat_carrying_phonons_scattering": 16, "tunnelling_percent_of_conductivity": 56}, "structure": {"cell": {"a": 5.121, "b": 10.196, "c": 14.788}, "sites": [["Ca", "8c", 0.1521, 0.2257, 0.1875], ["Ca", "8c", 0.241, 0.509, 0.5651], ["Si", "8c", 0.1837, 0.23, 0.4373], ["Si", "8c", 0.2272, 0.5163, 0.812], ["N", "8c", 0.0949, 0.5232, 0.2156], ["N", "8c", 0.1486, 0.7231, 0.0354], ["N", "8c", 0.1953, 0.5732, 0.4091], ["N", "8c", 0.2234, 0.1799, 0.8382]], "relaxed_in": "r²SCAN", "starting_structure": "a measured one from the Crystallography Open Database"}, "ground_state": {"method": "r²SCAN", "program": "dft", "energy_above_hull_meV_per_atom": 14, "magnetic_order": "none"}, "notes_on_the_results": {"notes": ["The values by direction aren't settled, since the mesh of phonons is too coarse for them.", "The conductivity would be 10% higher without four-phonon scattering, and unchanged in the relaxation-time approximation.", "Our own correction for the longest sound waves, which phono3py's mesh samples poorly, gives 8% of the conductivity.", "The grains' walls are taken to scatter every phonon. The conductivity in grains includes 1.3 W/(m K) of tunnelling, which was calculated again with the walls' scattering added to the modes' widths.", "Tunnelling isn't calculated again for the mean values without four-phonon scattering and with one isotope of each element, but is held at 1.3 W/(m K).", "By the fitted force constants, the lowest optical mode at Γ is 57 cm⁻¹, with 71% of its kinetic energy on Ca (47% on Ca1 and 24% on Ca2) and 27% on N (14% on N1); and the lowest mode of the waves that double the cell, at q = (1/2, 1/2, 1/2), is 51 cm⁻¹, with 74% of its kinetic energy on Ca (57% on Ca2 and 17% on Ca1) and 23% on N. A mode can be low because its atoms are heavy, so these shares needn't show which atom is held most loosely.", "At 600 K its phonons are strongly damped. Heat then also shifts their frequencies, which is left out, and can change the value by a third or more.", "A separate calculation of its harmonic spectrum, by frozen waves, found no imaginary mode at its own wavevectors.", "The remaining notes are on the crystal's structure and ground state.", "The crystal lies 14 meV per atom above another structure of this formula, one from our own calculations in space group P2_12_12_1."]}, "run_times": {"this_property": ["Drawing of randomly displaced supercells: 6 s on 4 vCPUs (AMD EPYC).", "r²SCAN single point, 40 runs: from 16 s (192 atoms, 2 k-points) to 65 s (192 atoms, 2×2×2 k-mesh) on 16 vCPUs (AMD EPYC), summing to 23 min.", "r²SCAN DFPT permittivity and Born charges with their ground state (64 atoms, 16 k-points, further k-points of its own for the field's response): 49 s on 16 vCPUs (AMD EPYC).", "phono3py and FourPhonon, phonon Boltzmann transport with three-phonon scattering and randomly sampled four-phonon processes, after a fit of force constants to given forces (64 atoms, 63 three-phonon q-points): 17 min on 16 vCPUs (Intel Xeon).", "Together these used 11 vCPU-hours."]}}